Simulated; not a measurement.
{"formula": "Ba3Sn2Ge2", "space_group": "Immm", "property": "Bader charges", "method": {"name": "r²SCAN, with Bader's analysis of the density", "program": "our DFT code", "known_error": "In our tests on over 100 crystals, our DFT code's and VASP's mean charges of an element differed by 0.01 e in the median, and by about 0.3 e at most, in perchlorates, where our DFT code's match a calculation with all the electrons."}, "notes": ["Sites are numbered by element in the order of the structure's list, and are given only where an element's atoms differ by 0.05 e or more.", "A Bader charge is not an oxidation state: in a salt it's usually smaller, and in an alloy it also counts how the atoms share the space.", "Our own script averages the atoms' charges, and gives any maximum of the density on a bond between two like atoms of a non-metal or metalloid to those atoms.", "Electrons between the atoms, as in an electride, count as an atom's unless the density has a maximum there.", "The values leave out spin–orbit coupling."], "structure": {"cell": {"a": 4.564, "b": 5.213, "c": 20.342}, "sites": [["Ba", "2a", 0, 0, 0], ["Ba", "4j", 0.5, 0, 0.1788], ["Sn", "4j", 0.5, 0, 0.3609], ["Ge", "4i", 0, 0, 0.4371]], "relaxed_in": "r²SCAN", "starting_structure": "a calculated one from the Alexandria database"}, "values": {"mean_charges_e": {"Ba": 1.18, "Sn": -0.92, "Ge": -0.84}, "charges_of_unlike_sites_e": {"Ba1": 1.25, "Ba2": 1.14}, "mean_basin_volumes_Å3": {"Ba": 31.6, "Sn": 42.9, "Ge": 30.8}}, "ground_state": {"method": "r²SCAN", "program": "our DFT code", "energy_above_hull_meV_per_atom": 71, "magnetic_order": "none"}, "run_times": {"this_property": ["Our DFT code, r²SCAN single point with Bader charges (7 atoms, 392 k-points): 26 s on 4 vCPUs (AMD EPYC)."]}}